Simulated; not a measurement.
{"series": "A free film of polar orthorhombic (Pca2₁) ZrO2 with (010) faces, 6 layers of cations thick, at its crystal's own lattice, bare", "what_changes": "the cell, in which a larger one allows more reconstructions", "about": "These values are gathered from the members' own records, and the series may have further members that aren't given here. A pair of members is compared in the methods that have both. The methods disagree on it if two put it in opposite orders, each by more than any stated margin, and it's otherwise too close to tell if one is within that margin. Signs are counted likewise. A percentage is null where the mean size is within the margin. Agreement between methods doesn't show that they're right.", "quantities": [{"quantity": "the mean surface energy of its two faces, in J/m²", "methods_and_checks": ["Single points, in VASP unless another code is named, on r²SCAN+rVV10 structures that the learned potential PET-MAD searched, at 0 K with static nuclei. One-shot HSE06 is HSE06's energy and levels on r²SCAN+rVV10's orbitals, without self-consistency. r²SCAN+rVV10's bare surface energies, as means over Wulff shapes, against 17 measured on oxides, nearly all by calorimetry on powders: 28% off on average (our mark is 25%), and 7 are too large in size; the changes between them are 79% off (mark 50%), and 37 of 49 go the right way. This missed our marks. The measurements disagree too: monoclinic ZrO2 has 3.45 J/m² by its heat of solution (Radha et al., 2009), and 1.93 by that of adsorbing water (Drazin and Castro, 2015). r²SCAN+rVV10's shifts of the outer atoms, against 18 from diffraction on TiO2, Al2O3, MgO and ZnO: 64% off on average (our mark is 40%), and 12 are too large in size; 16 of 18 have the right sign. This missed our marks. A search with twice the effort, from another seed, found a lower form, by over 0.02 J/m², in 0 of 40 bare films that keep their phase. The largest gain was 0.00 J/m², or 0% of their mean surface energy. The records give the forms so found, but a film with no such start may have missed as much."], "members": [{"member": "1×1", "note": "A film that we count as having left this phase is 0.37 J/m² lower in r²SCAN+rVV10. Any faces with which it leaves its phase are passed over, so its faces needn't be those that it has at other thicknesses.", "r²SCAN+rVV10": 2.093, "r²SCAN": 1.862, "PBEsol": 1.709, "LDA": 1.929, "one-shot HSE06": 1.748, "HSE06": 1.745}, {"member": "1×2", "note": "A film that we count as having left this phase is 0.17 J/m² lower in r²SCAN+rVV10. Any faces with which it leaves its phase are passed over, so its faces needn't be those that it has at other thicknesses. It lies on another cut of the crystal than the one that breaks the fewest bonds, on which it ended higher or left its phase. Like films may lie on either cut, and a difference between them can be mainly due to that. Though it passes our marks, it may lie between the polar and antipolar phases, so its energy and stress aren't counted as its faces' own. It isn't the lowest form, as in the face's smallest cell a film that we count as having left this phase lies 0.25 J/m² lower in r²SCAN+rVV10."}, {"member": "2×1", "note": "A film that we count as having left this phase is 0.20 J/m² lower in r²SCAN+rVV10. Any faces with which it leaves its phase are passed over, so its faces needn't be those that it has at other thicknesses. It isn't the lowest form, as in the face's smallest cell a film that we count as having left this phase lies 0.24 J/m² lower in r²SCAN+rVV10.", "r²SCAN+rVV10": 1.962, "r²SCAN": 1.702, "PBEsol": 1.577, "LDA": 1.843, "one-shot HSE06": 1.552, "HSE06": 1.55}], "agreement": {"margin": 0.02, "all methods": {"on_each_member's_sign": {"agree": 2, "disagree": 0}, "on_each_pair's_order": {"agree": 1, "disagree": 0}}, "r²SCAN against r²SCAN+rVV10": {"on_each_member's_sign": {"agree": 2, "disagree": 0}, "on_each_pair's_order": {"agree": 1, "disagree": 0}, "mean_difference": -0.245, "mean_absolute_difference_as_percent_of_the_mean_size": 12.1, "mean_absolute_difference_in_changes_between_members_as_percent_of_their_mean_size": 22.1}, "PBEsol against r²SCAN+rVV10": {"on_each_member's_sign": {"agree": 2, "disagree": 0}, "on_each_pair's_order": {"agree": 1, "disagree": 0}, "mean_difference": -0.384, "mean_absolute_difference_as_percent_of_the_mean_size": 19.0, "mean_absolute_difference_in_changes_between_members_as_percent_of_their_mean_size": 0.8}, "LDA against r²SCAN+rVV10": {"on_each_member's_sign": {"agree": 2, "disagree": 0}, "on_each_pair's_order": {"agree": 1, "disagree": 0}, "mean_difference": -0.141, "mean_absolute_difference_as_percent_of_the_mean_size": 7.0, "mean_absolute_difference_in_changes_between_members_as_percent_of_their_mean_size": 34.4}, "one-shot HSE06 against r²SCAN+rVV10": {"on_each_member's_sign": {"agree": 2, "disagree": 0}, "on_each_pair's_order": {"agree": 1, "disagree": 0}, "mean_difference": -0.377, "mean_absolute_difference_as_percent_of_the_mean_size": 18.6, "mean_absolute_difference_in_changes_between_members_as_percent_of_their_mean_size": 49.6}, "HSE06 against r²SCAN+rVV10": {"on_each_member's_sign": {"agree": 2, "disagree": 0}, "on_each_pair's_order": {"agree": 1, "disagree": 0}, "mean_difference": -0.38, "mean_absolute_difference_as_percent_of_the_mean_size": 18.7, "mean_absolute_difference_in_changes_between_members_as_percent_of_their_mean_size": 48.9}}}, {"quantity": "the film's energy over the compound's usual crystal, in meV per cation", "methods_and_checks": ["Single points, in VASP unless another code is named, on r²SCAN+rVV10 structures that the learned potential PET-MAD searched, at 0 K with static nuclei. One-shot HSE06 is HSE06's energy and levels on r²SCAN+rVV10's orbitals, without self-consistency. r²SCAN+rVV10's bare surface energies, as means over Wulff shapes, against 17 measured on oxides, nearly all by calorimetry on powders: 28% off on average (our mark is 25%), and 7 are too large in size; the changes between them are 79% off (mark 50%), and 37 of 49 go the right way. This missed our marks. The measurements disagree too: monoclinic ZrO2 has 3.45 J/m² by its heat of solution (Radha et al., 2009), and 1.93 by that of adsorbing water (Drazin and Castro, 2015). r²SCAN+rVV10's shifts of the outer atoms, against 18 from diffraction on TiO2, Al2O3, MgO and ZnO: 64% off on average (our mark is 40%), and 12 are too large in size; 16 of 18 have the right sign. This missed our marks. A search with twice the effort, from another seed, found a lower form, by over 0.02 J/m², in 0 of 40 bare films that keep their phase. The largest gain was 0.00 J/m², or 0% of their mean surface energy. The records give the forms so found, but a film with no such start may have missed as much."], "members": [{"member": "1×1", "note": "A film that we count as having left this phase is 0.37 J/m² lower in r²SCAN+rVV10. Any faces with which it leaves its phase are passed over, so its faces needn't be those that it has at other thicknesses.", "r²SCAN+rVV10": 618.5, "r²SCAN": 569.4, "PBEsol": 529.0, "LDA": 578.2, "one-shot HSE06": 550.0, "HSE06": 549.5}, {"member": "1×2", "note": "A film that we count as having left this phase is 0.17 J/m² lower in r²SCAN+rVV10. Any faces with which it leaves its phase are passed over, so its faces needn't be those that it has at other thicknesses. It lies on another cut of the crystal than the one that breaks the fewest bonds, on which it ended higher or left its phase. Like films may lie on either cut, and a difference between them can be mainly due to that. Though it passes our marks, it may lie between the polar and antipolar phases, so its energy and stress aren't counted as its faces' own. It isn't the lowest form, as in the face's smallest cell a film that we count as having left this phase lies 0.25 J/m² lower in r²SCAN+rVV10.", "r²SCAN+rVV10": 585.0, "r²SCAN": 525.2, "PBEsol": 497.5, "LDA": 565.5, "one-shot HSE06": 494.3, "HSE06": 494.0}, {"member": "2×1", "note": "A film that we count as having left this phase is 0.20 J/m² lower in r²SCAN+rVV10. Any faces with which it leaves its phase are passed over, so its faces needn't be those that it has at other thicknesses. It isn't the lowest form, as in the face's smallest cell a film that we count as having left this phase lies 0.24 J/m² lower in r²SCAN+rVV10.", "r²SCAN+rVV10": 581.9, "r²SCAN": 524.7, "PBEsol": 492.0, "LDA": 554.1, "one-shot HSE06": 495.3, "HSE06": 495.0}], "agreement": {"margin": 3.0, "all methods": {"on_each_member's_sign": {"agree": 3, "disagree": 0}, "on_each_pair's_order": {"agree": 2, "disagree": 0, "too_close_to_tell": 1}}, "r²SCAN against r²SCAN+rVV10": {"on_each_member's_sign": {"agree": 3, "disagree": 0}, "on_each_pair's_order": {"agree": 2, "disagree": 0, "too_close_to_tell": 1}, "mean_difference": -55.4, "mean_absolute_difference_as_percent_of_the_mean_size": 9.3, "mean_absolute_difference_in_changes_between_members_as_percent_of_their_mean_size": 29.2}, "PBEsol against r²SCAN+rVV10": {"on_each_member's_sign": {"agree": 3, "disagree": 0}, "on_each_pair's_order": {"agree": 3, "disagree": 0}, "mean_difference": -89.0, "mean_absolute_difference_as_percent_of_the_mean_size": 14.9, "mean_absolute_difference_in_changes_between_members_as_percent_of_their_mean_size": 6.6}, "LDA against r²SCAN+rVV10": {"on_each_member's_sign": {"agree": 3, "disagree": 0}, "on_each_pair's_order": {"agree": 3, "disagree": 0}, "mean_difference": -29.2, "mean_absolute_difference_as_percent_of_the_mean_size": 4.9, "mean_absolute_difference_in_changes_between_members_as_percent_of_their_mean_size": 56.8}, "one-shot HSE06 against r²SCAN+rVV10": {"on_each_member's_sign": {"agree": 3, "disagree": 0}, "on_each_pair's_order": {"agree": 2, "disagree": 0, "too_close_to_tell": 1}, "mean_difference": -81.9, "mean_absolute_difference_as_percent_of_the_mean_size": 13.8, "mean_absolute_difference_in_changes_between_members_as_percent_of_their_mean_size": 60.7}, "HSE06 against r²SCAN+rVV10": {"on_each_member's_sign": {"agree": 3, "disagree": 0}, "on_each_pair's_order": {"agree": 2, "disagree": 0, "too_close_to_tell": 1}, "mean_difference": -82.3, "mean_absolute_difference_as_percent_of_the_mean_size": 13.8, "mean_absolute_difference_in_changes_between_members_as_percent_of_their_mean_size": 60.1}}}, {"quantity": "the film's gap, in eV", "methods_and_checks": ["Single points, in VASP unless another code is named, on r²SCAN+rVV10 structures that the learned potential PET-MAD searched, at 0 K with static nuclei. One-shot HSE06 is HSE06's energy and levels on r²SCAN+rVV10's orbitals, without self-consistency. The crystals' ionisation energies in HSE06, one-shot or self-consistent, against 9 from photoemission on oxides and GaN: 7% off on average (our mark is 10%), and 3 are too large in size; the changes between them are 71% off (mark 50%), and 24 of 27 go the right way. This missed our marks. A search with twice the effort, from another seed, found a lower form, by over 0.02 J/m², in 0 of 40 bare films that keep their phase. The largest gain was 0.00 J/m², or 0% of their mean surface energy. The records give the forms so found, but a film with no such start may have missed as much. One-shot gaps are wider than self-consistent ones by 10% in TiO2, 32% in CeO2, and within 5% of them in our other compounds that had both."], "members": [{"member": "1×1", "note": "A film that we count as having left this phase is 0.37 J/m² lower in r²SCAN+rVV10. Any faces with which it leaves its phase are passed over, so its faces needn't be those that it has at other thicknesses.", "r²SCAN+rVV10": 4.12, "one-shot HSE06": 5.27, "HSE06": 5.17}, {"member": "1×2", "note": "A film that we count as having left this phase is 0.17 J/m² lower in r²SCAN+rVV10. Any faces with which it leaves its phase are passed over, so its faces needn't be those that it has at other thicknesses. It lies on another cut of the crystal than the one that breaks the fewest bonds, on which it ended higher or left its phase. Like films may lie on either cut, and a difference between them can be mainly due to that. Though it passes our marks, it may lie between the polar and antipolar phases, so its energy and stress aren't counted as its faces' own. It isn't the lowest form, as in the face's smallest cell a film that we count as having left this phase lies 0.25 J/m² lower in r²SCAN+rVV10.", "r²SCAN+rVV10": 4.22, "one-shot HSE06": 5.47, "HSE06": 5.35}, {"member": "2×1", "note": "A film that we count as having left this phase is 0.20 J/m² lower in r²SCAN+rVV10. Any faces with which it leaves its phase are passed over, so its faces needn't be those that it has at other thicknesses. It isn't the lowest form, as in the face's smallest cell a film that we count as having left this phase lies 0.24 J/m² lower in r²SCAN+rVV10.", "r²SCAN+rVV10": 4.05, "one-shot HSE06": 5.26, "HSE06": 5.15}], "agreement": {"margin": 0.05, "all methods": {"on_each_member's_sign": {"agree": 3, "disagree": 0}, "on_each_pair's_order": {"agree": 2, "disagree": 0, "too_close_to_tell": 1}}, "one-shot HSE06 against r²SCAN+rVV10": {"on_each_member's_sign": {"agree": 3, "disagree": 0}, "on_each_pair's_order": {"agree": 2, "disagree": 0, "too_close_to_tell": 1}, "mean_difference": 1.2, "mean_absolute_difference_as_percent_of_the_mean_size": 29.1, "mean_absolute_difference_in_changes_between_members_as_percent_of_their_mean_size": 58.8}, "HSE06 against r²SCAN+rVV10": {"on_each_member's_sign": {"agree": 3, "disagree": 0}, "on_each_pair's_order": {"agree": 2, "disagree": 0, "too_close_to_tell": 1}, "mean_difference": 1.09, "mean_absolute_difference_as_percent_of_the_mean_size": 26.5, "mean_absolute_difference_in_changes_between_members_as_percent_of_their_mean_size": 47.1}}}, {"quantity": "the crystal's ionisation energy through the film's faces, as their mean, in eV", "methods_and_checks": ["Single points, in VASP unless another code is named, on r²SCAN+rVV10 structures that the learned potential PET-MAD searched, at 0 K with static nuclei. One-shot HSE06 is HSE06's energy and levels on r²SCAN+rVV10's orbitals, without self-consistency. The crystals' ionisation energies in HSE06, one-shot or self-consistent, against 9 from photoemission on oxides and GaN: 7% off on average (our mark is 10%), and 3 are too large in size; the changes between them are 71% off (mark 50%), and 24 of 27 go the right way. This missed our marks. A search with twice the effort, from another seed, found a lower form, by over 0.02 J/m², in 0 of 40 bare films that keep their phase. The largest gain was 0.00 J/m², or 0% of their mean surface energy. The records give the forms so found, but a film with no such start may have missed as much. One-shot gaps are wider than self-consistent ones by 10% in TiO2, 32% in CeO2, and within 5% of them in our other compounds that had both."], "members": [{"member": "1×1", "note": "A film that we count as having left this phase is 0.37 J/m² lower in r²SCAN+rVV10. Any faces with which it leaves its phase are passed over, so its faces needn't be those that it has at other thicknesses.", "r²SCAN+rVV10": 7.65, "one-shot HSE06": 8.4, "HSE06": 8.41}, {"member": "1×2", "note": "A film that we count as having left this phase is 0.17 J/m² lower in r²SCAN+rVV10. Any faces with which it leaves its phase are passed over, so its faces needn't be those that it has at other thicknesses. It lies on another cut of the crystal than the one that breaks the fewest bonds, on which it ended higher or left its phase. Like films may lie on either cut, and a difference between them can be mainly due to that. Though it passes our marks, it may lie between the polar and antipolar phases, so its energy and stress aren't counted as its faces' own. It isn't the lowest form, as in the face's smallest cell a film that we count as having left this phase lies 0.25 J/m² lower in r²SCAN+rVV10."}, {"member": "2×1", "note": "A film that we count as having left this phase is 0.20 J/m² lower in r²SCAN+rVV10. Any faces with which it leaves its phase are passed over, so its faces needn't be those that it has at other thicknesses. It isn't the lowest form, as in the face's smallest cell a film that we count as having left this phase lies 0.24 J/m² lower in r²SCAN+rVV10.", "r²SCAN+rVV10": 8.29, "one-shot HSE06": 9.03, "HSE06": 9.08}], "agreement": {"margin": 0.05, "all methods": {"on_each_member's_sign": {"agree": 2, "disagree": 0}, "on_each_pair's_order": {"agree": 1, "disagree": 0}}, "one-shot HSE06 against r²SCAN+rVV10": {"on_each_member's_sign": {"agree": 2, "disagree": 0}, "on_each_pair's_order": {"agree": 1, "disagree": 0}, "mean_difference": 0.745, "mean_absolute_difference_as_percent_of_the_mean_size": 9.3, "mean_absolute_difference_in_changes_between_members_as_percent_of_their_mean_size": 1.6}, "HSE06 against r²SCAN+rVV10": {"on_each_member's_sign": {"agree": 2, "disagree": 0}, "on_each_pair's_order": {"agree": 1, "disagree": 0}, "mean_difference": 0.775, "mean_absolute_difference_as_percent_of_the_mean_size": 9.7, "mean_absolute_difference_in_changes_between_members_as_percent_of_their_mean_size": 4.7}}}, {"quantity": "the mean surface stress, in N/m", "methods_and_checks": ["Single points, in VASP unless another code is named, on r²SCAN+rVV10 structures that the learned potential PET-MAD searched, at 0 K with static nuclei. One-shot HSE06 is HSE06's energy and levels on r²SCAN+rVV10's orbitals, without self-consistency. It hasn't been checked against measurements. A search with twice the effort, from another seed, found a lower form, by over 0.02 J/m², in 0 of 40 bare films that keep their phase. The largest gain was 0.00 J/m², or 0% of their mean surface energy. The records give the forms so found, but a film with no such start may have missed as much."], "members": [{"member": "1×1", "note": "A film that we count as having left this phase is 0.37 J/m² lower in r²SCAN+rVV10. Any faces with which it leaves its phase are passed over, so its faces needn't be those that it has at other thicknesses.", "r²SCAN+rVV10": -0.52}, {"member": "1×2", "note": "A film that we count as having left this phase is 0.17 J/m² lower in r²SCAN+rVV10. Any faces with which it leaves its phase are passed over, so its faces needn't be those that it has at other thicknesses. It lies on another cut of the crystal than the one that breaks the fewest bonds, on which it ended higher or left its phase. Like films may lie on either cut, and a difference between them can be mainly due to that. Though it passes our marks, it may lie between the polar and antipolar phases, so its energy and stress aren't counted as its faces' own. It isn't the lowest form, as in the face's smallest cell a film that we count as having left this phase lies 0.25 J/m² lower in r²SCAN+rVV10."}, {"member": "2×1", "note": "A film that we count as having left this phase is 0.20 J/m² lower in r²SCAN+rVV10. Any faces with which it leaves its phase are passed over, so its faces needn't be those that it has at other thicknesses. It isn't the lowest form, as in the face's smallest cell a film that we count as having left this phase lies 0.24 J/m² lower in r²SCAN+rVV10.", "r²SCAN+rVV10": -0.44}]}, {"quantity": "the polar shift in the film's middle, as a percentage of the crystal's", "methods_and_checks": ["Single points, in VASP unless another code is named, on r²SCAN+rVV10 structures that the learned potential PET-MAD searched, at 0 K with static nuclei. One-shot HSE06 is HSE06's energy and levels on r²SCAN+rVV10's orbitals, without self-consistency. It hasn't been checked against measurements. A search with twice the effort, from another seed, found a lower form, by over 0.02 J/m², in 0 of 40 bare films that keep their phase. The largest gain was 0.00 J/m², or 0% of their mean surface energy. The records give the forms so found, but a film with no such start may have missed as much."], "members": [{"member": "1×1", "note": "A film that we count as having left this phase is 0.37 J/m² lower in r²SCAN+rVV10. Any faces with which it leaves its phase are passed over, so its faces needn't be those that it has at other thicknesses.", "r²SCAN+rVV10": 105.0}, {"member": "2×1", "note": "A film that we count as having left this phase is 0.20 J/m² lower in r²SCAN+rVV10. Any faces with which it leaves its phase are passed over, so its faces needn't be those that it has at other thicknesses. It isn't the lowest form, as in the face's smallest cell a film that we count as having left this phase lies 0.24 J/m² lower in r²SCAN+rVV10.", "r²SCAN+rVV10": 92.0}]}]}